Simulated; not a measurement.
{"formula": "NaMn2CrF8", "space_group": "Cmmm", "property": "magnetic ground state among collinear orders", "method": {"name": "r²SCAN+U (U = 1.7 eV on Mn and 1 eV on Cr)", "program": "dft", "known_error": "On oxides and halides with a U in our tests, it told rightly whether a magnet has a net moment or is an antiferromagnet in 158 of 184, missed measured ordered moments by 0.3 μB on average, and gave an order to 10 of 11 that really have none. Its competing phases and elements may have used any of our builds. Put on one zero, their energies agreed within 0.13 meV per atom in nine of ten, but about one magnetic run in fifty ended in another state."}, "notes": ["The moments are spins alone, and a site's is that within a sphere whose radius is about 0.4 of its atom's shortest bond.", "A label such as F1 counts that element's sites, in the structure's order.", "In our tests on five chlorides and bromides, the gap in r²SCAN with a U was up to 1.5 eV too narrow. We have tested no fluoride, whose gap may be several eV too narrow."], "caution": "Some of these results are doubtful; see the notes after them.", "values": {"magnetic_order": "ferromagnetic", "kind_of_order_is_decided_in_this_method": true, "net_moment_μB_per_formula_unit": 13.0, "magnetisation_T": 0.99, "site_moments_μB": {"Mn": 4.22, "Cr": 2.46, "F1": 0.07, "F2": 0.04, "F3": 0.04}, "list_of_orders": [{"order": "parallel spins", "energy_meV_per_magnetic_atom": 0}, {"order": "spins opposed in all of the Mn–Mn pairs at 3.26 Å, none at 3.32 Å, none of the Cr–Mn pairs at 3.79 Å and none of the Mn–Mn pairs at 4.82 Å", "energy_meV_per_magnetic_atom": 1.0}, {"order": "spins opposed in none of the Mn–Mn pairs at 3.26 Å, none at 3.32 Å, 1/4 of the Cr–Mn pairs at 3.79 Å and half of the Mn–Mn pairs at 4.82 Å", "energy_meV_per_magnetic_atom": 1.1}, {"order": "Cr opposed to Mn (spins opposed in none of the Mn–Mn pairs at 3.26 Å, none at 3.32 Å, all of the Cr–Mn pairs at 3.79 Å and none of the Mn–Mn pairs at 4.82 Å)", "energy_meV_per_magnetic_atom": 6.0}]}, "structure": {"cell": {"a": 6.802, "b": 6.833, "c": 6.585}, "sites": [["Na", "2a", 0, 0, 0], ["Mn", "4l", 0, 0.5, 0.2478], ["Cr", "2d", 0, 0, 0.5], ["F", "4i", 0, 0.3133, 0], ["F", "4j", 0, 0.2859, 0.5], ["F", "8o", 0.1935, 0, 0.2892]], "relaxed_in": "r²SCAN+U (U = 1.7 eV on Mn and 1 eV on Cr)", "starting_structure": "a calculated one from the Alexandria database"}, "ground_state": {"method": "r²SCAN+U", "program": "dft", "energy_above_hull_meV_per_atom": 15}, "notes_on_the_results": {"notes": ["By their coarse meshes of k-points, the list's energies can be several meV off.", "The pairs that F bridges at over 140° are Cr–F–Mn at 3.79 Å (141°).", "This is the lowest state found from 16 collinear starts. The list's distances and energies, per Mn or Cr atom, are from rougher runs with fewer k-points, on the structure relaxed from parallel spins. With the full k-points, and relaxed only where that promised a gain, the best other state lies 1.0 meV per Mn or Cr atom higher. The list leaves out further states, from +2.4 up."]}}